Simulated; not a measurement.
{"formula": "TiF4", "space_group": "I4/mmm", "property": "band gap", "method": {"name": "HSE06, without phonons or spin–orbit coupling, but for the values that name the coupling", "program": "dft", "known_error": "We have no test on such crystals, and in our tests on other compounds of early transition metals HSE06 was usually wider than the measured gap, mostly an edge of absorption, by 0.4 to 1.0 eV."}, "notes": ["Coordinates of k are in the reciprocal axes of the conventional cell."], "caution": "The crystal's structure or ground state is in some doubt; see the notes after the results.", "values": {"band_gap_eV": 5.01, "gap_type": "indirect", "valence_top_at": "zone-boundary point k = (0.5, 0.5, 0)", "conduction_bottom_at": "Γ", "least_direct_gap_eV": 5.05, "least_direct_gap_at": "Γ", "band_gap_with_spin_orbit_eV": 5.01}, "structure": {"cell": {"a": 3.871, "c": 7.843}, "sites": [["Ti", "2a", 0, 0, 0], ["F", "4c", 0, 0.5, 0], ["F", "4e", 0, 0, 0.2269]], "relaxed_in": "r²SCAN+rVV10", "starting_structure": "a calculated one from the Alexandria database"}, "ground_state": {"method": "r²SCAN+rVV10", "program": "dft", "energy_above_hull_meV_per_atom": 48, "band_gap_eV": 3.43, "magnetic_order": "none"}, "notes_on_the_results": {"notes": ["Spin–orbit coupling doesn't change the gap in r²SCAN on this structure, and so is taken not to change HSE06's.", "The remaining notes are on the crystal's structure and ground state.", "The crystal lies 48 meV per atom above another structure of this formula, one from our own calculations in space group P-42_1m.", "Another structure of this formula, one from the Materials Project in space group Pnma, lies 39 meV per atom below the crystal."]}, "run_times": {"this_property": ["HSE06 single point with band energies (5 atoms, 75 k-points, bands at 5 k-points): 5 s on 16 vCPUs (Intel Xeon).", "r²SCAN single point, 2 runs (5 atoms): 4 s (147 k-points) and 5 s (600 k-points) on 4 vCPUs (Intel Xeon).", "r²SCAN single point with band energies, 2 runs (5 atoms, 147 k-points): 5 s (bands at 99 k-points) and 5 s (bands at 7 k-points) on 4 vCPUs (Intel Xeon).", "r²SCAN+SOC single point with band energies (5 atoms, 147 k-points, with a search for the band edges over many further k-points): 22 s on 4 vCPUs (Intel Xeon).", "Together these used 4.1 vCPU-minutes.", "Of these, the runs added for a study of the band edges with spin–orbit coupling (methods run: r²SCAN, r²SCAN+SOC) used 2.7 vCPU-minutes.", "A calculation may also rest on runs that weren't added for it."]}}